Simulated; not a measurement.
{"formula": "HfZr2Mn9", "space_group": "P3m1", "property": "relaxed structure and formation energy", "method": {"name": "r²SCAN", "program": "dft", "known_error": "On magnetic metals in our tests, it missed measured formation enthalpies by 0.08 eV per atom and volumes by 2% on average. Its competing phases and elements may have used any of our builds. Put on one zero, their energies agreed within 0.13 meV per atom in nine of ten, but about one magnetic run in fifty ended in another state."}, "notes": ["A learned potential took the relaxation's first steps, and DFT finished it. No distortion of lower symmetry was looked for, except any that an order of spins or orbitals brings, so the crystal may be unstable against one.", "The values with spin–orbit coupling rest on a further run, with no atom moved and the spins started along c. All the others leave it out.", "The hull is built from a list of measured and predicted phases of these elements, in the same method. Most of those were relaxed by a learned potential and then loosely by DFT, which in a few left the potential's cell as it was.", "In our tests the cohesive energies of 22 transition metals missed by 0.4 eV per atom on average, and a compound carries its elements' errors in proportion.", "The states at the Fermi level are averaged over about 0.1 eV.", "A label such as Zr1 counts that element's sites, in the structure's order.", "The formation energy is relative to hcp Hf, ω-Zr (lower in r²SCAN than its usual form) and antiferromagnetic δ-Mn (lower in r²SCAN than its usual form).", "Our list of phases has no other structure of this formula, so none was compared.", "A non-collinear magnetic order, of which none was calculated, may be lower.", "r²SCAN can give a metal moments that are too large, or that the real one lacks, and can choose the wrong order.", "r²SCAN's large moments on Mn made several metals' volumes over 5% too large in our tests."], "caution": "Some of these results are doubtful; see the notes after them.", "values": {"formation_energy_eV_per_atom": -0.097, "energy_above_hull_meV_per_atom": 36, "cohesive_energy_eV_per_atom": 4.0, "band_gap_eV": 0.0, "states_at_fermi_level_per_eV_per_atom": 0.71, "unenhanced_sommerfeld_coefficient_mJ_per_K2_per_mol_of_atoms": 1.67, "density_g_per_cm3": 7.42, "volume_Å3_per_atom": 15.94, "magnetic_order": "antiferromagnetic", "kind_of_order_is_decided_in_this_method": true, "net_moment_μB_per_formula_unit": 0.0, "formation_energy_with_spin_orbit_eV_per_atom": -0.098, "band_gap_with_spin_orbit_eV": 0.0, "states_at_fermi_level_with_spin_orbit_per_eV_per_atom": 0.71, "dimensions_of_bonding": 3, "is_polar": true, "nearest_neighbours_Å": {"Mn–Mn": 2.52, "Zr–Mn": 2.96, "Hf–Mn": 2.97}, "neighbours": {"Hf": "13 Mn (6 at 2.97, 1 at 2.99 and 6 at 3.05 Å) and 3 Zr at 3.22 Å", "Zr1": "12 Mn (6 at 2.98, 3 at 3.03 and 3 at 3.05 Å), 1 Zr at 3.01 Å and 3 Hf at 3.22 Å", "Zr2": "15 Mn at 2.96 to 3.17 Å and 1 Zr at 3.01 Å", "Mn1": "12 Mn (3 at 2.96, 6 at 3.01 and 3 at 3.03 Å), 1 Hf at 2.99 Å and 3 Zr at 3.17 Å", "Mn2": "6 Mn (3 at 2.57 and 3 at 2.58 Å), 3 Zr at 3.05 Å and 3 Hf at 3.05 Å [icosahedron]", "Mn3": "9 Mn (3 at 2.55, 3 at 2.58 and 3 at 3.03 Å) and 3 Zr at 3.04 Å [icosahedron]", "Mn4": "8 Mn (6 at 2.52 to 2.66 and 2 at 3.01 Å), 2 Zr at 2.96 and 3.03 Å and 2 Hf at 2.97 Å [icosahedron]", "Mn5": "7 Mn at 2.52 to 2.96 Å, 4 Zr (2 at 2.98 and 2 at 3.01 Å) and 1 Hf at 3.05 Å [icosahedron]"}, "lowest_mixture_of_other_formulas": [{"formula": "ZrMn2", "space_group": "P6_3/mmc", "share_of_atoms": 0.5, "formation_energy_eV_per_atom": -0.171, "structure_is_from": "the Materials Project"}, {"formula": "HfMn2", "space_group": "P6_3/mmc", "share_of_atoms": 0.25, "formation_energy_eV_per_atom": -0.192, "structure_is_from": "the Materials Project"}, {"formula": "Mn", "share_of_atoms": 0.25}], "energy_above_that_mixture_meV_per_atom": 36}, "structure": {"cell": {"a": 5.177, "c": 8.244}, "sites": [["Hf", "1a", 0, 0, 0], ["Zr", "1b", "1/3", "2/3", 0.1463], ["Zr", "1b", "1/3", "2/3", 0.5115], ["Mn", "1a", 0, 0, 0.6379], ["Mn", "1c", "2/3", "1/3", 0.0752], ["Mn", "1c", "2/3", "1/3", 0.5767], ["Mn", "3d", 0.4953, 0.5047, 0.8243], ["Mn", "3d", 0.8378, 0.1622, 0.3246]], "relaxed_in": "r²SCAN", "before_relaxation": {"source": "a calculated one, made by putting other elements into a structure from the Materials Project or the Crystallography Open Database and relaxing it with the learned potential PET-OMat", "space_group": "P3m1", "cell": {"a": 4.855, "c": 7.981}, "sites": [["Hf", "1a", 0, 0, 0], ["Zr", "1b", "1/3", "2/3", 0.1392], ["Zr", "1b", "1/3", "2/3", 0.5183], ["Mn", "1a", 0, 0, 0.6369], ["Mn", "1c", "2/3", "1/3", 0.0708], ["Mn", "1c", "2/3", "1/3", 0.576], ["Mn", "3d", 0.4949, 0.5051, 0.817], ["Mn", "3d", 0.8392, 0.1608, 0.3288]]}}, "notes_on_the_results": {"notes": ["In its magnetic order, a distortion strains the crystal by up to 1.1% and shifts atoms by up to 0.07 Å, which is averaged out in the structure that is given."]}, "run_times": {"relaxation_and_ground_state": ["The learned potential PET-OMat, first guess at the structure, which DFT may not use (12 atoms): 9 s on 4 vCPUs (AMD EPYC).", "r²SCAN single point, 6 runs (12 atoms, spin-polarised): from 68 s (288 k-points, light settings) to 9.2 min (320 k-points, light settings) on 4 vCPUs, summing to 27 min.", "r²SCAN single point, 7 runs (spin-polarised, light settings): from 34 s (12 atoms, 288 k-points) to 8.7 min (24 atoms, 192 k-points) on 16 vCPUs, summing to 23 min.", "r²SCAN single point (12 atoms, 320 k-points, spin-polarised, light settings): 3.2 min on one H100 GPU.", "r²SCAN relaxation, 8 runs (spin-polarised): from 16 s (12 atoms, 240 k-points, 2 steps) to 2.6 min (12 atoms, 288 k-points, 8 steps) on 16 vCPUs, summing to 9.0 min.", "r²SCAN relaxation, 6 runs (spin-polarised): from 4 s (12 atoms, 180 k-points, 2 steps) to 11 s (24 atoms, 128 k-points, 8 steps) on one H100 GPU, summing to 43 s.", "r²SCAN relaxation, 8 runs (spin-polarised): from 47 s (12 atoms, 240 k-points, 4 steps) to 20 min (24 atoms, 144 k-points, 13 steps) on 4 vCPUs, summing to 33 min.", "r²SCAN single point, 43 runs (spin-polarised): from 30 s (12 atoms, 320 k-points, light settings) to 5.2 min (24 atoms, 192 k-points, light settings) on 4 vCPUs, summing to 61 min.", "r²SCAN single point, 41 runs (spin-polarised): from 10 s (12 atoms, 288 k-points, light settings) to 3.2 min (24 atoms, 224 k-points) on 16 vCPUs, summing to 28 min.", "r²SCAN single point, 7 runs (spin-polarised): from 4 s (12 atoms, 320 k-points, light settings) to 6 s (24 atoms, 160 k-points, light settings) on one H100 GPU, summing to 33 s.", "r²SCAN single point, with its SCF unconverged, 3 runs (spin-polarised, light settings): from 8.7 min (12 atoms, 320 k-points) to 16 min (24 atoms, 192 k-points) on 4 vCPUs (AMD EPYC), summing to 33 min.", "r²SCAN single point with band energies (24 atoms, 224 k-points, bands at 191 k-points, spin-polarised): 2.0 min on 16 vCPUs (AMD EPYC 9R45).", "r²SCAN single point with density of states (24 atoms, 54 k-points, 432-point k-mesh for the density of states, spin-polarised): 64 s on 16 vCPUs (AMD EPYC).", "r²SCAN+SOC single point with density of states (24 atoms, 54 k-points, 432-point k-mesh for the density of states): 89 s on one H100 GPU.", "Together these used 27 vCPU-hours and 5.9 min of an H100."]}}